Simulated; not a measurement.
{"formula": "YPtP", "space_group": "P6_3/mmc", "property": "plasma frequency and Fermi velocity", "method": {"name": "r²SCAN", "program": "The DFT code and BoltzTraP2 26.3.1", "known_error": "In our tests on 28 metals, its plasma frequencies missed the measured ones by 13% in the median and were mostly too high, most of all in the magnets Fe and FeSn, at 1.7 and 2.6 times the measured."}, "notes": ["BoltzTraP2 interpolated the bands from 9373 irreducible k-points. The sums over the Fermi surface are at 300 K, without spin–orbit coupling. The plasma frequency is Drude's, unscreened. All electrons are taken to have one mean free path λ, which isn't calculated. Correlations that make electrons heavier are left out."], "caution": "Some of these results are doubtful; see the notes after them.", "structure": {"cell": {"a": 4.111, "c": 15.559}, "sites": [["Y", "2a", 0, 0, 0], ["Y", "2b", 0, 0, 0.25], ["Pt", "4f", "1/3", "2/3", 0.1294], ["P", "4f", "1/3", "2/3", 0.6208]], "relaxed_in": "r²SCAN", "starting_structure": "a calculated one from the Alexandria database"}, "values": {"plasma_frequency_eV": 3.48, "rms_fermi_velocity_1e5_m_per_s": 5.3, "resistivity_times_mean_free_path_1e-16_ohm_m2": 22.6, "lowest_plasma_frequency_eV": 3.43, "highest_plasma_frequency_eV": 3.51, "resistivity_times_mean_free_path_along_best_axis_1e-16_ohm_m2": 19.6, "resistivity_times_mean_free_path_along_worst_axis_1e-16_ohm_m2": 24.4}, "ground_state": {"method": "r²SCAN", "program": "dft", "energy_above_hull_meV_per_atom": 0, "magnetic_order": "none"}, "notes_on_the_results": {"notes": ["The plasma frequency is 3.51 eV in the ab plane and 3.43 along c, with a root mean square of 3.48. On their own k-mesh, these sums have 0.31 states per eV and atom at the Fermi level.", "The resistivity times λ is 24.4 × 10⁻¹⁶ Ω m² in the ab plane and 19.6 along c, with a harmonic mean of 22.6.", "These figures aren't quite converged: between the two densest k-meshes that were used, the lowest, the middle and the highest plasma frequency differ by 0.18, 0.00 and 0.00 eV, and their root mean square by 2%."]}, "run_times": {"this_property": ["r²SCAN single point with band energies (12 atoms, 300 k-points, bands at 32 k-points): 15 s on 4 vCPUs (AMD EPYC).", "r²SCAN single point with band energies, 22 runs (12 atoms, 300 k-points): from 8 s (bands at 90 k-points) to 52 s (bands at 1,171 k-points) on 16 vCPUs (AMD EPYC), summing to 9.8 min.", "BoltzTraP2, band interpolation and Boltzmann transport, 5 runs (12 atoms, 10 bands): from 4 s (32 irreducible k-points) to 20 s (1,288 irreducible k-points) on 4 vCPUs (AMD EPYC), summing to 41 s.", "BoltzTraP2, band interpolation and Boltzmann transport, 2 runs (12 atoms, 10 bands): 77 s (3,267 irreducible k-points) and 10 min (9,373 irreducible k-points) on 32 vCPUs (AMD EPYC).", "Together these used 9.0 vCPU-hours."]}}